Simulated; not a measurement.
{"formula": "Mn6FeZnN2", "space_group": "P4/mmm", "property": "altermagnetism and spin splitting", "method": {"name": "r²SCAN", "program": "dft", "known_error": "Its classing of a given order agreed with a second analysis for all 137 antiferromagnets in our tests, so it is as sure as the calculated order and structure."}, "notes": ["The remaining notes are on the crystal's structure and ground state.", "r²SCAN can give a metal moments that are too large, or that the real one lacks, and can choose the wrong order.", "r²SCAN's large moments on Mn made several metals' volumes over 5% too large in our tests.", "r²SCAN puts the magnetic metals Cr, Fe and Co too low in energy beside many of their compounds, so this crystal's energy above the hull may be too high."], "caution": "The crystal's structure or ground state is in some doubt; see the notes after the results.", "structure": {"cell": {"a": 3.957, "c": 7.758}, "sites": [["Mn", "1a", 0, 0, 0], ["Mn", "1d", 0.5, 0.5, 0.5], ["Mn", "4i", 0, 0.5, 0.2571], ["Fe", "1b", 0, 0, 0.5], ["Zn", "1c", 0.5, 0.5, 0], ["N", "2g", 0, 0, 0.2531]], "relaxed_in": "r²SCAN", "starting_structure": "a calculated one, made by putting other elements into a structure from the Materials Project or the Crystallography Open Database and relaxing it with the learned potential PET-OMat"}, "values": {"is_altermagnet": false, "largest_spin_moment_within_a_sphere_μB": 3.91}, "ground_state": {"method": "r²SCAN", "program": "dft", "energy_above_hull_meV_per_atom": 26, "magnetic_order": "antiferromagnetic", "kind_of_order_is_decided_in_this_method": false}, "notes_on_the_results": {"notes": ["In the calculated order, spins are opposed in all of the Fe–Mn3 pairs at 2.73 Å and in all of the Mn2–Mn3 pairs at 2.73 Å. An element's sites are numbered as they come in the structure. The real crystal's pattern can be another.", "It isn't an altermagnet, since a translation takes one spin's atoms to the other's, which makes the two spins' bands the same at every k-point. None of the orders that were searched is one.", "The remaining notes are on the crystal's structure and ground state.", "The magnetic order is undecided, since the lowest states are too close to rank with confidence.", "In its magnetic order, a distortion shifts atoms by up to 0.03 Å, which is averaged out in the structure that is given."]}}